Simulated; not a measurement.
{"step": "Ni(CO)4* + O* → Ni(CO)3* + CO2*", "face": "Ni(111)", "about": "Part of a network of reactions for the thermal atomic layer deposition of Ni on itself. The slab was cut from the crystal at rev-vdW-DF2's lattice (a = 3.497 Å), and is 6.1 Å thick, with its lowest 50% of atoms held. It's a magnet in rev-vdW-DF2, with up to 0.7 μB on an atom, and the learned potentials that proposed its structures take no spin. In rev-vdW-DF2's tests of this slab with Cl, CO and an adatom, a finer k-mesh than the energies' moved an energy of adsorption by up to 0.01 eV (0.8%), a wider cell (where the site was the same) by 0.007 eV (0.4%), and more held layers by 0.01 eV (0.6%), where the percentages are of those energies' mean size. r²SCAN+rVV10 makes the clean slab a stronger magnet than rev-vdW-DF2 does (0.81 μB an atom against 0.65), and can stand apart on it: counted from CH₄ and H₂, it puts a C atom 0.48 eV higher, against at most 0.13 on the pure metals without spin.", "method": "Plane-wave PAW DFT in our DFT code. rev-vdW-DF2 made the structures and vibrations, from starts that learned potentials proposed, and r²SCAN+rVV10, optB88-vdW and RPBE are single points on those structures. optB88-vdW is close kin to rev-vdW-DF2, so their agreement shows little, and RPBE has no dispersion, so it binds large fragments too weakly. A star marks what is adsorbed. Each fragment is alone in its cell on a clean face, where a film that grows is crowded and rough. Energies are electronic, with no zero-point energy unless they say so. The slab is Ni100, with its lowest 50 atoms held, in a cell of 1.32 nm² by 22.5 Å, with a dipole correction. Its k-mesh is 2×2 shifted for structures and 2×2 shifted for energies, which are extrapolated from a Gaussian smearing of 0.2 eV. Each energy had a search for lower electronic states. rev-vdW-DF2's also tested for a magnet, and the other methods have spin only where it found one. Wavenumbers are with the slab held still, so by the reduced mass the stretch of a bond to one of its atoms is too low, by up to about half where that atom is much the lighter. Reactants and products are each at their lowest found, and apart, from runs that aren't among those timed here. For a metal complex that any cycle doses, a whole silane, H2, O2, O3 and N2O, that is only among the forms in which it lands from the gas. Atoms count as bonded within 1.22 times the sum of their covalent radii plus 0.1 Å, and hollows of different stacking aren't told apart.", "search": "The learned potential PET-MAD began 36 scans and 80 guesses with the bonds half made, and refined the lowest. Another learned potential climbed from 32 copies of the lowest tops. DFT tried 1 of the lowest paths, and a lower one may exist. Moves between sites and conformers are taken to be faster than the step. One calculator jumped between all these structures, which is the likely cause of any warning on its trajectory's energy.", "known_errors": ["Against 15 barriers of small molecules on Ru, Rh, Ir and NiAl, derived from measurements (three are those of functionals that match molecular beams, one of them RPBE), the mean absolute error was 0.41 eV (46% of the mean size) in rev-vdW-DF2, 0.50 (55%) in r²SCAN+rVV10, 0.35 (39%) in optB88-vdW and 0.16 (18%) in RPBE. On average rev-vdW-DF2 put the 7 from the gas 0.56 eV (77%) too low, the 5 splittings on the surface 0.29 eV (31%) too low and the 3 recombinations 0.28 eV (22%) too high. In rev-vdW-DF2, 29 differences between them of over 0.2 eV (0.87 on average) were 58% off, and 86% had the right sign. So rev-vdW-DF2 missed our pass mark (0.2 eV and 25%, with differences under 50% off and 85% right in sign). RPBE met it. Trends between faces are barely tested. No measured case had a halogen, a precursor or a large ligand, or was on Mo or a silicide.", "In all 26 whole reactions that were checked against tabulated enthalpies (of metal halides, carbonyls and RuO₄), all four methods put the way from the gaseous precursor to the film too far uphill, by a mean 1.6 to 1.9 eV a molecule (47% to 57% of the mean size). Their spread doesn't show this error, and how it's shared among the steps is unknown.", "A random 162 steps were searched again on PET-MAD alone, about three times as hard and from another seed. In rev-vdW-DF2 its top was over 0.1 eV lower (about 14% of a typical barrier) in 24, and that much higher in 11. Only 10 of the lower ones were converged saddles that lead to the products, and those were at most 0.5 eV lower.", "As a test of the program alone, VASP made r²SCAN+rVV10 single points on the same structures for 1099 steps of smaller fragments without spin. Its barriers differed from our DFT code's by a mean 0.004 eV (0.6% of their mean size), and by at most 0.03."], "outcome": "On the lowest proposed path DFT couldn't converge this step's saddle, so the barrier is only an estimate, which may be too high or too low. The top is no stationary point: DFT relaxed it with its reacting coordinates held where PET-MAD's path was highest, and with springs on any other bond within the adsorbate that was about to part. ", "reaction_energy_eV": {"rev-vdW-DF2": -0.02, "r²SCAN+rVV10": 0.09, "optB88-vdW": 0.06, "RPBE": -0.16, "range": "0.25 eV, of values near zero (0.11 eV without RPBE)", "signs": "differ, but only by RPBE's"}, "in_rev-vdW-DF2": {"apart": {"Ni(CO)4*": "Ni to 3 Ni; C to 1 Ni (×3)", "O*": "O to 3 Ni", "Ni(CO)3*": "Ni to 3 Ni; C to 3 Ni (×3)", "CO2*": "no bond to the slab"}, "at_the_top": {"bonds_to_the_slab_Å": {"Ni1–Ni(s)": [2.4, 2.43, 2.51], "C2–Ni(s)": [1.9, 1.92, 1.93], "C4–Ni(s)": [1.84], "C8–Ni(s)": [1.93, 2.0], "O10–Ni(s)": [1.89, 1.97, 1.98]}, "own_bonds_Å": {"Ni1–O3": 2.08, "C2–O3": 1.22, "Ni1–C4": 1.94, "C4–O5": 1.17, "Ni1–C6": 1.78, "C6–O7": 1.15, "C8–O9": 1.18, "C8–O10": 1.67}, "bader_charge_e": -1.38, "bader_charges_e": {"Ni1": 0.49, "C2": 0.53, "O3": -1.05, "C4": 0.78, "O5": -1.06, "O7": -1.09, "C8": 0.97, "O9": -1.06, "O10": -0.84}, "work_function_eV": {"clean": 5.34, "with_it": 5.84}, "d_band_centre_of_the_bonded_atoms_when_clean_eV": -1.46, "moment_of_the_cell_μB": {"clean": 64.57, "with_it": 62.07}, "largest_move_of_a_slab_atom_Å": 0.16, "wavenumbers_cm-1": "450i 37 43 53 70 83 110 141 155 165 210 220 274 287 315 317 326 334 339 354 368 384 388 415 481 568 1551 1762 1836 2035"}}, "notes": ["Whatever has over nine atoms other than H is in a wider cell than the rest. Each energy is taken against its own cell's clean slab."], "run_times": ["a search for a fragment's poses with the learned potential PET-MAD (109 atoms): 1,758 s on 16 vCPUs (AMD EPYC).", "a search for a step's saddles with the learned potential PET-MAD (110 atoms): 6,500 s on 16 vCPUs (Intel Xeon).", "rev-vdW-DF2 search for a saddle and its ends in our DFT code, with the learned potential PET-MAD choosing the steps (110 atoms): 12,040 s on 16 vCPUs (Intel Xeon).", "rev-vdW-DF2 relaxation of a slab in our DFT code (100 atoms): 535 s on 16 vCPUs (Intel Xeon).", "rev-vdW-DF2 single point on a slab in our DFT code, with a search for lower electronic states, 3 runs (100 to 110 atoms): 277 to 925 s each on 16 vCPUs (AMD EPYC, Intel Xeon).", "r²SCAN+rVV10 single point on a slab in our DFT code, with a search for lower electronic states, 2 runs (100 to 110 atoms): 543 to 607 s each on 16 vCPUs (AMD EPYC).", "optB88-vdW single point on a slab in our DFT code, with a search for lower electronic states, 2 runs (100 to 110 atoms): 272 to 518 s each on 16 vCPUs (AMD EPYC, Intel Xeon).", "RPBE single point on a slab in our DFT code, with a search for lower electronic states, 2 runs (100 to 110 atoms): 229 to 717 s each on 16 vCPUs (AMD EPYC, Intel Xeon).", "searches for saddles and their ends with a learned potential, and not DFT (110 atoms): 20 s on one shared H100.", "rev-vdW-DF2 force constants of an adsorbate by finite differences in our DFT code, 2 runs (110 atoms): 2,151 to 2,812 s each on 16 vCPUs (AMD EPYC, Intel Xeon)."]}